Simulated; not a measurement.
{"formula": "MgS", "space_group": "R3m", "property": "Seebeck coefficient against doping and temperature", "of": {"carriers": "electrons"}, "method": {"name": "Boltzmann equation at a constant relaxation time, on r²SCAN's bands with spin–orbit coupling", "program": "The DFT code and BoltzTraP2 26.3.1", "known_error": "In our only tests with gaps over 1 eV in r²SCAN, on three oxides and TiCoSb, whose gaps reach 2.2 eV, it fell short of all 14 measured coefficients, typically by a third."}, "notes": ["BoltzTraP2 interpolated the bands from 71 k-points that symmetry leaves distinct, and misses further points near the edges by about 4 meV.", "Each mass is that of one parabolic band with as many electrons and the same conductivity or Seebeck coefficient.", "The values without an axis are for grains of all orientations side by side.", "While one sign of carrier conducts, the coefficient depends on how the relaxation time changes with energy, and not on its length. The second set of values has scattering in proportion to the density of states, which in doped crystals missed measurements by more, nearly always falling short, and sometimes had the wrong sign.", "Doping only moves the Fermi level in the static crystal's bands, which is crude at 10²¹ per cm³. Phonon drag and polarons are left out, and whether the crystal can be so doped or so heated isn't calculated.", "The remaining notes are on the crystal's structure and ground state.", "The gap in r²SCAN is typically 20 to 30% too narrow, by our tests."], "caution": "Some of these results are doubtful; see the notes after them.", "values": {"net_doping_per_cm3": [1e+18, 1e+19, 1e+20, 1e+21], "seebeck_coefficient_microvolt_per_K": {"300 K": [-331, -149, -42, null], "600 K": [-421, -229, -79, null], "900 K": [-476, -281, -114, null]}, "seebeck_coefficient_with_scattering_by_density_of_states_microvolt_per_K": {"300 K": [-283, -111, -27, null], "600 K": [-371, -182, -49, null], "900 K": [-423, -230, -68, null]}, "seebeck_coefficient_by_axis_microvolt_per_K": {"a": {"300 K": [-331, -150, -40, null], "600 K": [-421, -230, -79, null], "900 K": [-476, -282, -117, null]}, "c": {"300 K": [-331, -147, -47, null], "600 K": [-420, -229, -79, null], "900 K": [-474, -280, -107, null]}}, "conductivity_over_relaxation_time_1e18_per_ohm_m_s": {"300 K": [0.098, 0.97, 8.9, null], "600 K": [0.095, 0.94, 8.7, null], "900 K": [0.091, 0.9, 8.4, null]}, "conductivity_over_relaxation_time_by_axis_1e18_per_ohm_m_s": {"a": {"300 K": [0.097, 0.96, 8.7, null], "600 K": [0.094, 0.93, 8.6, null], "900 K": [0.091, 0.9, 8.4, null]}, "c": {"300 K": [0.1, 0.99, 9.1, null], "600 K": [0.095, 0.94, 8.9, null], "900 K": [0.092, 0.91, 8.4, null]}}, "fermi_level_above_the_conduction_band_bottom_eV": {"300 K": [-0.03, 0.05, 0.26, null], "600 K": [-0.12, 0.01, 0.25, null], "900 K": [-0.23, -0.04, 0.23, null]}, "conductivity_mass_in_electron_masses": {"300 K": [0.29, 0.29, 0.32, null], "600 K": [0.3, 0.3, 0.32, null], "900 K": [0.31, 0.31, 0.34, null]}, "seebeck_mass_in_electron_masses": {"300 K": [0.28, 0.28, 0.31, null], "600 K": [0.28, 0.29, 0.29, null], "900 K": [0.29, 0.29, 0.3, null]}, "highest_power_factor_over_relaxation_time_1e10_W_per_m_K2_s": {"300 K": 2.2, "600 K": 6.1, "900 K": 13}, "doping_at_that_power_factor_per_cm3": {"300 K": 1e+19, "600 K": 4e+19, "900 K": 3e+20}, "seebeck_coefficient_at_that_power_factor_microvolt_per_K": {"300 K": -138, "600 K": -130, "900 K": -75}, "with_a_coefficient_of_at_least_100_microvolt_per_K": {"highest_power_factor_over_relaxation_time_1e10_W_per_m_K2_s": {"900 K": 11}, "doping_at_that_power_factor_per_cm3": {"900 K": 7e+19}, "seebeck_coefficient_at_that_power_factor_microvolt_per_K": {"900 K": -135}}, "gap_of_these_bands_eV": 4.13}, "structure": {"cell": {"a": 4.022, "c": 48.572}, "sites": [["Mg", "3a", 0, 0, 0], ["Mg", "3a", 0, 0, 0.1332], ["Mg", "3a", 0, 0, 0.2663], ["Mg", "3a", 0, 0, 0.3999], ["Mg", "3a", 0, 0, 0.5331], ["S", "3a", 0, 0, 0.0505], ["S", "3a", 0, 0, 0.1837], ["S", "3a", 0, 0, 0.317], ["S", "3a", 0, 0, 0.4505], ["S", "3a", 0, 0, 0.5836]], "relaxed_in": "r²SCAN", "starting_structure": "a calculated one from the Alexandria database"}, "ground_state": {"method": "r²SCAN", "program": "dft", "energy_above_hull_meV_per_atom": 24, "magnetic_order": "none"}, "notes_on_the_results": {"notes": ["The bands have a gap of 4.13 eV, against a gap of 4.15 eV without spin–orbit coupling.", "Within 0.3 eV of their bottom, the conduction bands have minima at Γ (one valley).", "A null Seebeck coefficient at one doping is where the Fermi level would lie over 0.5 eV beyond the gap, which wasn't calculated.", "The highest power factor is sought among the dopings of 10¹⁷ to 10²¹ per cm³ that give the coefficient the carriers' own sign, and leave the Fermi level within 0.5 eV of the gap. At 900 K it is still rising at one of those limits. At 900 K its coefficient is under 100 μV/K in size, so the carriers' own conduction of heat would leave a poor thermoelectric.", "The remaining notes are on the crystal's structure and ground state.", "The crystal lies 24 meV per atom above another structure of this formula, a measured one (COD 9008672) in space group Fm-3m."]}, "run_times": {"this_property": ["r²SCAN+SOC single point with band energies, 3 runs (10 atoms, 49 k-points): from 9 s (bands at 21 k-points) to 13 s (bands at 24 k-points) on 16 vCPUs (AMD EPYC), summing to 33 s.", "BoltzTraP2, band interpolation and Boltzmann transport (10 atoms, 30 bands, 71 irreducible k-points): 8 s on 4 vCPUs (AMD EPYC).", "BoltzTraP2, band interpolation and search for valleys (10 atoms, 30 bands, 71 irreducible k-points): 6 s on 4 vCPUs (AMD EPYC).", "Together these used 9.7 vCPU-minutes."]}}